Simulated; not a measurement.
{"formula": "C6H17Cl3GeO2P2", "space_group": "P-1", "property": "electric field gradients and quadrupole couplings", "method": {"name": "r²SCAN+rVV10", "program": "dft", "known_error": "In our tests on 74 crystals, 83 quadrupole couplings of various elements lay typically 10% from the measured ones, and within 25% four times in five, though small ones can be far off."}, "notes": ["The gradients are for atoms at rest. Vzz is the tensor's principal value of largest size. A coupling is the size of eQVzz/h, for the isotope's tabulated quadrupole moment Q (Stone, IAEA, INDC(NDS)-0833, 2021). A site's number counts its element's sites in the structure's order.", "Our tests had no ²H. Where water or a CH₃, NH₃ or NH₄ group turns, a measured coupling is an average, and can be far smaller.", "The remaining notes are on the crystal's structure and ground state.", "In a crystal of molecules, the gap in r²SCAN+rVV10 was typically 35 to 45% narrower than by G₀W₀ in our tests."], "values": {"sites": {"Ge": {"Vzz_1e21_V_per_m2": -10.1, "asymmetry": 0.19, "isotope": "73Ge", "quadrupole_coupling_size_MHz": 47.8, "highest_NQR_line_MHz": 7.95}, "H1": {"Vzz_1e21_V_per_m2": 2.71, "asymmetry": 0.02, "isotope": "2H", "quadrupole_coupling_size_MHz": 0.188, "highest_NQR_line_MHz": 0.142}, "H2": {"Vzz_1e21_V_per_m2": 2.77, "asymmetry": 0.02, "isotope": "2H", "quadrupole_coupling_size_MHz": 0.191, "highest_NQR_line_MHz": 0.145}, "H3": {"Vzz_1e21_V_per_m2": 2.74, "asymmetry": 0.01, "isotope": "2H", "quadrupole_coupling_size_MHz": 0.189, "highest_NQR_line_MHz": 0.142}, "H4": {"Vzz_1e21_V_per_m2": 2.67, "asymmetry": 0.04, "isotope": "2H", "quadrupole_coupling_size_MHz": 0.185, "highest_NQR_line_MHz": 0.14}, "H5": {"Vzz_1e21_V_per_m2": 1.55, "asymmetry": 0.15, "isotope": "2H", "quadrupole_coupling_size_MHz": 0.107, "highest_NQR_line_MHz": 0.084}, "H6": {"Vzz_1e21_V_per_m2": 2.64, "asymmetry": 0.04, "isotope": "2H", "quadrupole_coupling_size_MHz": 0.182, "highest_NQR_line_MHz": 0.139}, "H7": {"Vzz_1e21_V_per_m2": 2.79, "asymmetry": 0.0, "isotope": "2H", "quadrupole_coupling_size_MHz": 0.193, "highest_NQR_line_MHz": 0.145}, "H8": {"Vzz_1e21_V_per_m2": 2.76, "asymmetry": 0.01, "isotope": "2H", "quadrupole_coupling_size_MHz": 0.191, "highest_NQR_line_MHz": 0.144}, "H9": {"Vzz_1e21_V_per_m2": 2.62, "asymmetry": 0.05, "isotope": "2H", "quadrupole_coupling_size_MHz": 0.181, "highest_NQR_line_MHz": 0.138}, "H10": {"Vzz_1e21_V_per_m2": 2.71, "asymmetry": 0.01, "isotope": "2H", "quadrupole_coupling_size_MHz": 0.187, "highest_NQR_line_MHz": 0.141}, "H11": {"Vzz_1e21_V_per_m2": 2.78, "asymmetry": 0.01, "isotope": "2H", "quadrupole_coupling_size_MHz": 0.192, "highest_NQR_line_MHz": 0.144}, "H12": {"Vzz_1e21_V_per_m2": 2.64, "asymmetry": 0.04, "isotope": "2H", "quadrupole_coupling_size_MHz": 0.182, "highest_NQR_line_MHz": 0.139}, "H13": {"Vzz_1e21_V_per_m2": 2.73, "asymmetry": 0.0, "isotope": "2H", "quadrupole_coupling_size_MHz": 0.189, "highest_NQR_line_MHz": 0.142}, "H14": {"Vzz_1e21_V_per_m2": 2.75, "asymmetry": 0.01, "isotope": "2H", "quadrupole_coupling_size_MHz": 0.19, "highest_NQR_line_MHz": 0.143}, "H15": {"Vzz_1e21_V_per_m2": 2.78, "asymmetry": 0.01, "isotope": "2H", "quadrupole_coupling_size_MHz": 0.192, "highest_NQR_line_MHz": 0.145}, "H16": {"Vzz_1e21_V_per_m2": 2.76, "asymmetry": 0.02, "isotope": "2H", "quadrupole_coupling_size_MHz": 0.191, "highest_NQR_line_MHz": 0.144}, "H17": {"Vzz_1e21_V_per_m2": 2.77, "asymmetry": 0.01, "isotope": "2H", "quadrupole_coupling_size_MHz": 0.192, "highest_NQR_line_MHz": 0.144}, "C1": {"Vzz_1e21_V_per_m2": 0.72, "asymmetry": 0.26}, "C2": {"Vzz_1e21_V_per_m2": 0.89, "asymmetry": 0.22}, "C3": {"Vzz_1e21_V_per_m2": 1.1, "asymmetry": 0.44}, "C4": {"Vzz_1e21_V_per_m2": 1.12, "asymmetry": 0.73}, "C5": {"Vzz_1e21_V_per_m2": 0.57, "asymmetry": 0.42}, "C6": {"Vzz_1e21_V_per_m2": 0.57, "asymmetry": 0.04}, "P1": {"Vzz_1e21_V_per_m2": 5.45, "asymmetry": 0.12}, "P2": {"Vzz_1e21_V_per_m2": 2.09, "asymmetry": 0.59}, "O1": {"Vzz_1e21_V_per_m2": 11.2, "asymmetry": 0.67, "isotope": "17O", "quadrupole_coupling_size_MHz": 6.94, "highest_NQR_line_MHz": 1.94}, "O2": {"Vzz_1e21_V_per_m2": 9.92, "asymmetry": 0.13, "isotope": "17O", "quadrupole_coupling_size_MHz": 6.14, "highest_NQR_line_MHz": 1.84}, "Cl1": {"Vzz_1e21_V_per_m2": 15.0, "asymmetry": 0.01, "Vzz_axis": "towards a neighbouring Ge", "isotope": "35Cl", "quadrupole_coupling_size_MHz": 29.7, "highest_NQR_line_MHz": 14.8}, "Cl2": {"Vzz_1e21_V_per_m2": 14.7, "asymmetry": 0.03, "Vzz_axis": "towards a neighbouring Ge", "isotope": "35Cl", "quadrupole_coupling_size_MHz": 29.0, "highest_NQR_line_MHz": 14.5}, "Cl3": {"Vzz_1e21_V_per_m2": 14.4, "asymmetry": 0.01, "Vzz_axis": "towards a neighbouring Ge", "isotope": "35Cl", "quadrupole_coupling_size_MHz": 28.4, "highest_NQR_line_MHz": 14.2}}}, "structure": {"cell": {"a": 8.88, "b": 9.217, "c": 11.095, "alpha": 66.74, "beta": 89.23, "gamma": 60.64}, "sites": [["Ge", "2i", 0.1757, 0.4198, 0.0901], ["H", "2i", -0.0242, 0.9535, 0.6633], ["H", "2i", 0.0167, 0.122, 0.5455], ["H", "2i", 0.065, 0.8346, 0.9483], ["H", "2i", 0.0768, 0.4198, 0.6204], ["H", "2i", 0.168, 0.6702, 0.3308], ["H", "2i", 0.1642, 0.2878, 0.5289], ["H", "2i", 0.1828, 0.9107, 1.0105], ["H", "2i", 0.1969, 0.8897, 0.6471], ["H", "2i", 0.2809, 0.1459, 0.8353], ["H", "2i", 0.2901, 0.7571, 0.9367], ["H", "2i", 0.3136, 0.4733, 0.7539], ["H", "2i", 0.3796, 0.006, 0.7516], ["H", "2i", 0.3613, 0.7661, 0.4655], ["H", "2i", 0.4, 0.9395, 0.3538], ["H", "2i", 0.4923, 0.2377, 0.8155], ["H", "2i", 0.4961, 0.1836, 0.4704], ["H", "2i", 0.4777, 0.5789, 0.2892], ["C", "2i", 0.068, 1.0019, 0.644], ["C", "2i", 0.164, 0.8739, 0.9323], ["C", "2i", 0.1956, 0.3028, 0.6168], ["C", "2i", 0.2574, 0.1266, 0.7477], ["C", "2i", 0.4281, 0.3757, 0.7303], ["C", "2i", 0.4593, 0.8063, 0.4436], ["P", "2i", 0.0928, 0.0653, 0.7715], ["P", "2i", 0.3558, 0.3721, 0.5825], ["O", "2i", 0.0866, 0.7689, 0.2341], ["O", "2i", 0.2734, 0.562, 0.4632], ["Cl", "2i", 0.0802, 0.3259, 0.2859], ["Cl", "2i", 0.2833, 0.1454, 0.0716], ["Cl", "2i", 0.4436, 0.3506, 0.1939]], "relaxed_in": "r²SCAN+rVV10", "starting_structure": "a measured one from the Crystallography Open Database"}, "ground_state": {"method": "r²SCAN+rVV10", "program": "dft", "energy_above_hull_meV_per_atom": 10, "magnetic_order": "none"}, "notes_on_the_results": {"notes": ["By Löwdin's projections, Cl1's p orbital along the axis of Vzz holds 1.62 electrons, and the two across it 1.93 each on average; Cl2's p orbital along the axis of Vzz holds 1.63 electrons, and the two across it 1.93 each on average; Cl3's p orbital along the axis of Vzz holds 1.63 electrons, and the two across it 1.93 each on average. These counts move charge from anions to cations, so they compare only between sites with like neighbours, and to about 0.03 electron. In our tests such counts followed large changes of a gradient, but not always those of about 10%."]}, "run_times": {"this_property": ["r²SCAN+rVV10 single point with electric field gradients (62 atoms, 60 k-points): 28 s on 16 vCPUs (AMD EPYC).", "r²SCAN+rVV10 single point (62 atoms, 60 k-points): 34 s on 16 vCPUs (AMD EPYC).", "Together these used 17 vCPU-minutes."]}}